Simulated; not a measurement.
{"formula": "HfCr2", "space_group": "Fd-3m", "property": "surface energy and work function", "of": {"face": "(1 1 1)", "terminations": ["Hf, with Cr at 0.52 Å beneath it as cut", "3 Cr, with Hf at 1.56 Å beneath it as cut"]}, "method": {"name": "r²SCAN on a slab", "program": "dft", "known_error": "In our r²SCAN tests on four faces of Fe and Ni, work functions were 0.25 to 1.0 eV too low, and Fe's mean surface energy matched measurement; other magnets' are untested."}, "notes": ["The slab was started in the crystal's magnetic order, and no other was tried at the face.", "The surface stress is rough: in our test on one face of a metal, it went from 0.8 to 1.9 N/m with the mesh and the thickness.", "The moments are sizes, for each element's outermost atoms, however deep those lie. Each is within a sphere whose radius is about 0.4 of its atom's shortest bond, so a change in that bond at the face changes the value by that alone.", "The cut breaks 39.9 Hf–Cr (2.94 to 3.05 Å), 13.3 Cr–Cr (2.52 to 2.60 Å) and 4.4 Hf–Hf (3.13 Å) bonds per nm², for the two new faces together.", "The slab's two sides differ, so its energy and stress are their means, and any pair of numbers is in the order of the terminations.", "The slab is bare and stoichiometric. A learned potential (PET-OMat) chose its cut and starting positions, from which r²SCAN relaxed it, with its middle held. A reconstruction may have been missed, and no other thickness was tried.", "The values leave out spin–orbit coupling.", "The remaining notes are on the crystal's structure and ground state.", "r²SCAN puts the magnetic metals Cr, Fe and Co too low in energy beside many of their compounds, so one that has been made can seem unstable, most of all where that element is among its competing phases.", "r²SCAN can give a metal moments that are too large, or that the real one lacks, and can choose the wrong order."], "caution": "The crystal's structure or ground state is in some doubt; see the notes after the results.", "values": {"mean_surface_energy_J_per_m2": 2.27, "work_function_eV": [3.98, 4.12], "mean_tensile_surface_stress_averaged_over_directions_N_per_m": 0.1, "outer_atoms_move_out_from_slab_middle_A": [{"Hf": -0.16}, {"Cr": {"least": 0.04, "greatest": 0.4}}], "moment_within_spheres_of_topmost_atoms_μB": [{"Cr": 3.25}, {"Cr": 3.52}], "their_moment_within_spheres_in_the_crystal_μB": [{"Cr": 2.1}, {"Cr": 2.1}]}, "structure": {"origin_choice": 2, "cell": {"a": 7.223}, "sites": [["Hf", "8a", 0.125, 0.125, 0.125], ["Cr", "16d", 0.5, 0.5, 0.5]], "relaxed_in": "r²SCAN", "starting_structure": "a calculated one from the Materials Project", "slab": {"atoms": 36, "thickness_A": 12.5, "surface_cell": {"a": 5.04, "b": 8.97, "gamma": 90.0}}}, "ground_state": {"method": "r²SCAN", "program": "dft", "energy_above_hull_meV_per_atom": 85, "magnetic_order": "antiferromagnetic"}, "notes_on_the_results": {"notes": ["Another cut of this face gives 2.52 J/m².", "The remaining notes are on the crystal's structure and ground state.", "In its magnetic order, a distortion strains the crystal by up to 2.7% and shifts atoms by up to 0.03 Å, which is averaged out in the structure that is given."]}, "run_times": {"this_property": ["The learned potential PET-OMat, first guess at the structure, which DFT may not use (12 atoms): 11 s on 4 vCPUs (Intel Xeon).", "The learned potential PET-OMat, screening and relaxations of candidate slabs, 4 runs (at most 96 atoms): from 47 s (1 face) to 5.1 min (7 faces) on 16 vCPUs (AMD EPYC), summing to 10 min.", "r²SCAN relaxation in a fixed cell, 6 runs (spin-polarised, cell with vacuum): from 4.6 min (24 atoms, 64 k-points, 8 steps) to 14 min (72 atoms, 24 k-points, 9 steps) on 16 vCPUs (AMD EPYC), summing to 55 min.", "r²SCAN relaxation in a fixed cell (72 atoms, 20 k-points, spin-polarised, cell with vacuum, 8 steps): 12 min on 32 vCPUs (AMD EPYC).", "r²SCAN single point, 12 runs (spin-polarised): from 40 s (12 atoms, 1,089 k-points) to 13 min (72 atoms, 42 k-points, cell with vacuum) on 16 vCPUs (AMD EPYC), summing to 64 min.", "r²SCAN single point, 2 runs (12 atoms, spin-polarised): 6 s (1,144 k-points) and 8 s (1,232 k-points) on one H100 GPU.", "Together these used 41 vCPU-hours and 15 s of an H100.", "These runs were for 7 cuts of its faces together."]}}